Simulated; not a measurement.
{"series": "Ru through openings in monolayer 1T-SnS₂", "what_changes": "the opening", "about": "These values are gathered from the members' own records, and the series may have further members that aren't given here. A pair of members is compared in the methods that have both. The methods disagree on it if two put it in opposite orders, each by more than any stated margin, and it's otherwise too close to tell if one is within that margin. Signs are counted likewise. A percentage is null where the mean size is within the margin. Agreement between methods doesn't show that they're right.", "quantities": [{"quantity": "the barrier for one neutral atom to pass through, from where it lands on the upper face (0 where it falls into the opening; a low one can hide a deep trap, as it leaves out the energy to get away), in eV", "methods_and_checks": ["Plane-wave PAW DFT in our DFT code, on a neutral, free-standing sheet. r²SCAN+rVV10 (in TaS₂ and NbS₂, rev-vdW-DF2) relaxed the minima and paths, which the learned potential PET-MAD-S 1.6 proposed, and the other functionals are single points at its structures. The barriers are unchecked, as we found no measured one for a metal's passage through a known opening. Against related measurements, mostly on supported sheets or bulk crystals, r²SCAN+rVV10 missed two of our marks. Taking a top under the free atom's energy plus 0.3 eV as passable, it gave 4 of 5 reported outcomes (3 of them inferred with DFT's help), but not the only one that was blocked, Au at bilayer silica. For K on graphene it gave a binding 46% (0.46 eV) stronger, and a height just over 7% lower, than those on graphite, against marks of 25% and 7%. It met our marks on 6 bond lengths in graphene's holes (1.2% off on average; 4 are EXAFS fits of N-doped carbon powders) and on adatoms' sites and magnetism (5 of 6 right, but not Co's site). The search can miss a lower path or minimum. A second one, with other random starts and twice the effort, moved 5 of 58 random cases' barriers by over 0.1 eV: one down by 0.4 eV (53%), and four up by 8 to 14%. Another learned potential led DFT to a barrier over 0.1 eV lower in 2 of 27 (by 4 to 5%), and to such a deeper minimum in 1 of 28 (by 7% of its binding). Cells about twice as large moved 10 barriers by 0.05 eV on average (1.5% of their mean, but 45% of the smallest), and their binding energies by up to 7%, though the cases that depend most on the k-mesh weren't among them. In 4 cases VASP, on the same structures, differed by up to 0.02 eV in the barrier (at most 8%) and up to 0.13 eV in the binding energy (29% of that one)."], "members": [{"member": "no defect", "note": "In r²SCAN+rVV10 the cell's moment is 0 μB at the upper landing and 2 at the top, so the barrier assumes that the spin changes freely on the way. The finer k-mesh moved r²SCAN+rVV10's binding energy from 4.97 to 4.72 eV, so it probably depends on the cell's size too.", "r²SCAN+rVV10": 1.82, "HSE06+rVV10": 1.79, "rev-vdW-DF2": 2.04, "RPBE": 1.94}, {"member": "one S vacancy in the upper face", "note": "On the way from below the atom meets a trap, out of which it has to climb about 2.6 eV in r²SCAN+rVV10, more than the barrier from that side.", "r²SCAN+rVV10": 1.73, "HSE06+rVV10": 1.76, "rev-vdW-DF2": 1.76, "RPBE": 2.02}, {"member": "two S vacancies, one in each face and as close as they can be", "r²SCAN+rVV10": 1.83, "HSE06+rVV10": 1.9, "rev-vdW-DF2": 1.45, "RPBE": 1.41}], "agreement": {"margin": 0.1, "all methods": {"on_each_member's_sign": {"agree": 3, "disagree": 0}, "on_each_pair's_order": {"agree": 0, "disagree": 2, "too_close_to_tell": 1}}, "HSE06+rVV10 against r²SCAN+rVV10": {"on_each_member's_sign": {"agree": 3, "disagree": 0}, "on_each_pair's_order": {"agree": 0, "disagree": 0, "too_close_to_tell": 3}, "mean_difference": 0.0233, "mean_absolute_difference_as_percent_of_the_mean_size": 2.4, "mean_absolute_difference_in_changes_between_members_as_percent_of_their_mean_size": null}, "rev-vdW-DF2 against r²SCAN+rVV10": {"on_each_member's_sign": {"agree": 3, "disagree": 0}, "on_each_pair's_order": {"agree": 0, "disagree": 0, "too_close_to_tell": 3}, "mean_difference": -0.0433, "mean_absolute_difference_as_percent_of_the_mean_size": 11.7, "mean_absolute_difference_in_changes_between_members_as_percent_of_their_mean_size": null}, "RPBE against r²SCAN+rVV10": {"on_each_member's_sign": {"agree": 3, "disagree": 0}, "on_each_pair's_order": {"agree": 0, "disagree": 0, "too_close_to_tell": 3}, "mean_difference": -0.00333, "mean_absolute_difference_as_percent_of_the_mean_size": 15.4, "mean_absolute_difference_in_changes_between_members_as_percent_of_their_mean_size": null}}}, {"quantity": "the atom's binding energy in the deepest minimum that was found at the opening with the sheet's atoms in their places, from the free atom (positive where it binds), in eV", "methods_and_checks": ["Plane-wave PAW DFT in our DFT code, on a neutral, free-standing sheet. r²SCAN+rVV10 (in TaS₂ and NbS₂, rev-vdW-DF2) relaxed the minima and paths, which the learned potential PET-MAD-S 1.6 proposed, and the other functionals are single points at its structures. The barriers are unchecked, as we found no measured one for a metal's passage through a known opening. Against related measurements, mostly on supported sheets or bulk crystals, r²SCAN+rVV10 missed two of our marks. Taking a top under the free atom's energy plus 0.3 eV as passable, it gave 4 of 5 reported outcomes (3 of them inferred with DFT's help), but not the only one that was blocked, Au at bilayer silica. For K on graphene it gave a binding 46% (0.46 eV) stronger, and a height just over 7% lower, than those on graphite, against marks of 25% and 7%. It met our marks on 6 bond lengths in graphene's holes (1.2% off on average; 4 are EXAFS fits of N-doped carbon powders) and on adatoms' sites and magnetism (5 of 6 right, but not Co's site). The search can miss a lower path or minimum. A second one, with other random starts and twice the effort, moved 5 of 58 random cases' barriers by over 0.1 eV: one down by 0.4 eV (53%), and four up by 8 to 14%. Another learned potential led DFT to a barrier over 0.1 eV lower in 2 of 27 (by 4 to 5%), and to such a deeper minimum in 1 of 28 (by 7% of its binding). Cells about twice as large moved 10 barriers by 0.05 eV on average (1.5% of their mean, but 45% of the smallest), and their binding energies by up to 7%, though the cases that depend most on the k-mesh weren't among them. In 4 cases VASP, on the same structures, differed by up to 0.02 eV in the barrier (at most 8%) and up to 0.13 eV in the binding energy (29% of that one)."], "members": [{"member": "no defect", "note": "The finer k-mesh moved r²SCAN+rVV10's binding energy from 4.97 to 4.72 eV, so it probably depends on the cell's size too.", "r²SCAN+rVV10": 4.72, "HSE06+rVV10": 4.15, "rev-vdW-DF2": 5.58, "RPBE": 4.44}, {"member": "one S vacancy in the upper face", "note": "In r²SCAN+rVV10 a minimum with an atom of the sheet out of its place lies 0.43 eV deeper.", "r²SCAN+rVV10": 6.36, "HSE06+rVV10": 5.97, "rev-vdW-DF2": 6.8, "RPBE": 5.64}, {"member": "two S vacancies, one in each face and as close as they can be", "r²SCAN+rVV10": 6.08, "HSE06+rVV10": 5.68, "rev-vdW-DF2": 6.47, "RPBE": 5.31}], "agreement": {"margin": 0.1, "all methods": {"on_each_member's_sign": {"agree": 3, "disagree": 0}, "on_each_pair's_order": {"agree": 3, "disagree": 0}}, "HSE06+rVV10 against r²SCAN+rVV10": {"on_each_member's_sign": {"agree": 3, "disagree": 0}, "on_each_pair's_order": {"agree": 3, "disagree": 0}, "mean_difference": -0.453, "mean_absolute_difference_as_percent_of_the_mean_size": 7.9, "mean_absolute_difference_in_changes_between_members_as_percent_of_their_mean_size": 11.0}, "rev-vdW-DF2 against r²SCAN+rVV10": {"on_each_member's_sign": {"agree": 3, "disagree": 0}, "on_each_pair's_order": {"agree": 3, "disagree": 0}, "mean_difference": 0.563, "mean_absolute_difference_as_percent_of_the_mean_size": 9.8, "mean_absolute_difference_in_changes_between_members_as_percent_of_their_mean_size": 28.7}, "RPBE against r²SCAN+rVV10": {"on_each_member's_sign": {"agree": 3, "disagree": 0}, "on_each_pair's_order": {"agree": 3, "disagree": 0}, "mean_difference": -0.59, "mean_absolute_difference_as_percent_of_the_mean_size": 10.3, "mean_absolute_difference_in_changes_between_members_as_percent_of_their_mean_size": 29.9}}}]}